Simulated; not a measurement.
{"fragment": "SiH4", "formula": "SiH4", "face": "Rh(111)", "about": "Part of a network of reactions for the thermal atomic layer deposition of Rh on itself. The slab was cut from the crystal at rev-vdW-DF2's lattice (a = 3.811 Å), and is 6.6 Å thick, with its lowest 50% of atoms held. In rev-vdW-DF2's tests of this slab with Cl, CO and an adatom, a finer k-mesh than the energies' moved an energy of adsorption by up to 0.01 eV (0.6%), a wider cell (where the site was the same) by 0.04 eV (2.1%), and more held layers by 0.06 eV (3.0%), where the percentages are of those energies' mean size. The clean slab has no moment in rev-vdW-DF2, but r²SCAN+rVV10 has a magnetic state that is 3 meV an atom lower, which isn't used.", "method": "Plane-wave PAW DFT. rev-vdW-DF2 made the structures and vibrations, from starts that learned potentials proposed, and r²SCAN+rVV10, optB88-vdW and RPBE are single points on those structures. optB88-vdW is close kin to rev-vdW-DF2, so their agreement shows little, and RPBE has no dispersion, so it binds large fragments too weakly. A star marks what is adsorbed. Each fragment is alone in its cell on a clean face, where a film that grows is crowded and rough. Energies are electronic, with no zero-point energy unless they say so. The slab is Rh64, with its lowest 32 atoms held, in a cell of 1.01 nm² by 25 Å, with a dipole correction. Its k-mesh is 2×2 shifted for structures and 3×3 shifted for energies, which are extrapolated from a Gaussian smearing of 0.2 eV. Each energy had a search for lower electronic states. rev-vdW-DF2's also tested for a magnet, and the other methods have spin only where it found one. Free molecules and solids were relaxed in rev-vdW-DF2 too, in cells and meshes of their own, and each method has one cutoff for them and the slab. Atoms count as bonded within 1.22 times the sum of their covalent radii plus 0.1 Å, and hollows of different stacking aren't told apart. Wavenumbers are with the slab held still, so by the reduced mass the stretch of a bond to one of its atoms is too low, by up to about half where that atom is much the lighter.", "search": "The learned potential PET-MAD relaxed 32 starts, which were made by bringing the free molecule down onto the face, so a form that lies behind a barrier isn't among them. Another learned potential relaxed 96 more starts. DFT relaxed 2 of the proposed structures.", "known_errors": ["Against 9 binding energies of H, O and small molecules on Ru, Rh and Ir, derived from measurements, the mean absolute error was 0.33 eV (29% of the mean size) in rev-vdW-DF2, 0.49 (43%) in r²SCAN+rVV10, 0.33 (29%) in optB88-vdW and 0.29 (25%) in RPBE. In rev-vdW-DF2, all of them were too strong. RPBE's error is mostly that of NH₃ and two alkanes, which it binds too weakly or not at all. In rev-vdW-DF2, 7 differences between them of over 0.2 eV (0.61 on average) were 25% off, and 100% had the right sign. So rev-vdW-DF2 missed our pass mark (0.2 eV and 25%, with differences under 50% off and 85% right in sign). Trends between faces are barely tested. No measured case had a halogen, a precursor or a large ligand, or was on Mo or a compound.", "A random 75 early fragments were searched again, about three times as hard and from another seed. In rev-vdW-DF2 that found a state over 0.1 eV lower (3% of a mean formation energy) in 6 of them, by at most 0.8 eV. The larger ones among them had had about 50 to 65 starts on PET-MAD, where later ones have 112."], "first_starts_that_became_something_else_on_PET-MAD": {"SiH* + 3 H*": 31, "SiH2* + 2 H*": 1}, "outcome": "No minimum was found in which it stays whole. In rev-vdW-DF2 the lowest of its starts relaxed to SiH* + 3 H*.", "run_times": ["a search for a fragment's poses with the learned potential PET-MAD (69 atoms): 144 s on 16 vCPUs (AMD EPYC).", "relaxations with a learned potential, and not DFT (69 atoms): 14 s on one shared H100.", "rev-vdW-DF2 relaxation of a slab, 3 runs (64 to 69 atoms): 27 to 139 s each on 16 vCPUs (AMD EPYC).", "rev-vdW-DF2 single point on a slab, with a search for lower electronic states, 2 runs (64 atoms): 18 to 247 s each on 16 vCPUs (AMD EPYC).", "r²SCAN+rVV10 single point on a slab, with a search for lower electronic states (64 atoms): 101 s on 16 vCPUs (AMD EPYC).", "optB88-vdW single point on a slab, with a search for lower electronic states (64 atoms): 40 s on 16 vCPUs (AMD EPYC).", "RPBE single point on a slab, with a search for lower electronic states (64 atoms): 29 s on 16 vCPUs (AMD EPYC)."]}